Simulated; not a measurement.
{"formula": "Hg2ZnS3", "space_group": "P3m1", "property": "refractive index and optical absorption", "method": {"name": "r²SCAN by independent particles, moved to HSE06's gap, without excitons, local fields, phonons or spin–orbit coupling", "program": "dft", "known_error": "In our tests on 54 crystals with direct gaps over 1.2 eV, it missed the refractive index measured below the gap by 3% on average, while Abbe numbers were about a quarter too high, and absorption near the edge was often only half the measured."}, "caution": "Some of these results are doubtful; see the notes after them.", "values": {"refractive_index_at_long_wavelengths": 2.71, "electronic_permittivity": 7.33, "refractive_index_at_589_nm": 2.77, "refractive_index_at_589_nm_by_polarisation": {"across c": 2.7, "along c": 2.9}, "birefringence_at_long_wavelengths": 0.053, "birefringence_at_589_nm": 0.207, "abbe_number": null, "onset_of_direct_absorption_at_1_per_μm_eV": 0.99, "onset_above_band_gap_eV": 0.03, "onset_of_direct_absorption_at_10_per_μm_eV": 2.27, "direct_absorption_at_589_nm_per_μm": 8.6, "efficiency_of_an_ideal_solar_cell_0.5_μm_thick_by_direct_absorption_percent": 29.9}, "structure": {"cell": {"a": 4.041, "c": 10.07}, "sites": [["Hg", "1a", 0, 0, 0], ["Hg", "1b", "1/3", "2/3", 0.3522], ["Zn", "1c", "2/3", "1/3", 0.67], ["S", "1a", 0, 0, 0.2503], ["S", "1b", "1/3", "2/3", 0.6041], ["S", "1c", "2/3", "1/3", 0.9]], "relaxed_in": "r²SCAN", "starting_structure": "a calculated one from the Alexandria database"}, "ground_state": {"method": "r²SCAN", "program": "dft", "energy_above_hull_meV_per_atom": 55, "magnetic_order": "none"}, "notes_on_the_results": {"notes": ["Every transition is moved up by 0.59 eV, which makes the least direct gap 0.97 eV, as in HSE06. That is also its band gap.", "The transition across r²SCAN's least direct gap, at Γ, is allowed: its Kane energy 2|p|²/m is 4.43 eV, as a mean over polarisations (6.6 across c and 0.00 along c). That is summed over the 2 transitions within about 0.03 eV of the lowest.", "Some polarisation reaches 1 per μm at 0.98 eV, and at 1.26 eV all of them do, a spread of 0.28 eV. By axis, it is first reached at 0.98 eV across c and 1.26 eV along c.", "Up to 8 eV, the mean ε₂, smoothed, has peaks of 5.8 at 3.9 eV and 9.2 at 6.7 eV.", "Light of 589 nm lies above the direct gap, so the index there is the real part of a complex one, which we haven't tested and which can change fast with the wavelength. The mean index doesn't rise from 656 nm to 486, where it is 2.78 and 2.74, so it has no Abbe number.", "Sunlight (AM1.5G) offers 49.9 mA/cm² above the band gap of 0.97 eV, of which a film 500 nm thick on a mirror, with no reflection at its front, absorbs 47.7. With only the radiative loss of a perfect absorber with that gap, a film's efficiency would be 29.9%. That is as uncertain as the absorption near the edge.", "The shift exceeds the gap that it corrects, so the strength of the absorption near the edge is uncertain. If p, d or f levels of Hg form a band edge, spin–orbit coupling mixes them, which can shrink the spread between polarisations.", "The onsets share the error of HSE06's gap. In our tests on 27 semiconductors to which it gave under 1 eV, HSE06 missed the measured gap by 0.2 eV on average.", "The remaining notes are on the crystal's structure and ground state.", "In r²SCAN, a gap as narrow as this crystal's is often half the real one, or less."]}, "run_times": {"this_property": ["HSE06 single point with band energies (6 atoms, 144 k-points, bands at 2 k-points): 32 s on 16 vCPUs (AMD EPYC).", "r²SCAN single point with independent-particle optics, 2 runs (6 atoms, 243 k-points): 12 s (1 k-point for the optics, 9 empty bands) and 5.2 min (27 empty bands) on 4 vCPUs (AMD EPYC).", "Together these used 30 vCPU-minutes."]}}